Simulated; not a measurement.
{"formula": "Ni3Nb(PO4)4", "space_group": "Pm", "property": "band gap", "method": {"name": "HSE06, without phonons or spin–orbit coupling", "program": "dft", "known_error": "In our tests on 44 magnetic insulators of 3d metals, HSE06 missed the measured gap, mostly an edge of absorption, by 0.7 eV on average, and was usually too wide."}, "notes": ["HSE06 can hold up moments and open a false gap in a compound that is really a metal, as many with one d electron or a mixed valence are.", "Coordinates of k are in the reciprocal axes of the conventional cell.", "The remaining notes are on the crystal's structure and ground state.", "r²SCAN+U can choose the wrong magnetic order, or give one to a crystal that really has none."], "caution": "The crystal's structure or ground state is in some doubt; see the notes after the results.", "values": {"band_gap_eV": 0.15, "gap_type": "direct", "valence_top_at": "Γ", "conduction_bottom_at": "Γ", "least_direct_gap_eV": 0.15, "sizes_of_the_largest_moments_within_atomic_spheres_μB": {"Ni": 1.72, "O": 0.22}}, "structure": {"cell": {"a": 4.826, "b": 5.787, "c": 9.839, "beta": 91.24}, "sites": [["Ni", "1a", 0, 0, 0], ["Ni", "1a", 0.3898, 0, 0.4896], ["Ni", "1b", 0.5045, 0.5, 0.0378], ["Nb", "1b", 0.9012, 0.5, 0.5445], ["P", "1a", 0.563, 0, 0.1739], ["P", "1a", 0.8659, 0, 0.6822], ["P", "1b", 0.0481, 0.5, 0.8724], ["P", "1b", 0.3146, 0.5, 0.3519], ["O", "1a", 0.1698, 0, 0.6545], ["O", "1a", 0.2474, 0, 0.1562], ["O", "1a", 0.6142, 0, 0.3279], ["O", "1a", 0.7816, 0, 0.8265], ["O", "1b", 0.1034, 0.5, 0.7107], ["O", "1b", 0.2713, 0.5, 0.2043], ["O", "1b", 0.6199, 0.5, 0.3999], ["O", "1b", 0.7397, 0.5, 0.8774], ["O", "2c", 0.1668, 0.2985, 0.4315], ["O", "2c", 0.2029, 0.2915, 0.9346], ["O", "2c", 0.708, 0.2075, 0.1041], ["O", "2c", 0.7186, 0.2085, 0.6002]], "relaxed_in": "r²SCAN+U (U = 2.4 eV on Ni)", "starting_structure": "a calculated one from the Alexandria database"}, "ground_state": {"method": "r²SCAN+U", "program": "dft", "energy_above_hull_meV_per_atom": 102, "band_gap_eV": 0.0, "magnetic_order": "ferromagnetic", "kind_of_order_is_decided_in_this_method": false}, "notes_on_the_results": {"notes": ["Both edges belong to the majority spin.", "The valence bands are as high at the zone-boundary point k = (0, 0, 0.5), to within 0.01 eV.", "The remaining notes are on the crystal's structure and ground state.", "The magnetic order is undecided, since the lowest states are too close to rank with confidence.", "The ground state's Fermi level lies about 0.3 eV below a gap of about 1.8 eV, with 1 hole between them for every 24 atoms. A functional without exact exchange, or a high symmetry, can spread out a carrier that the real crystal traps.", "The crystal comes out as a metal with its U, which suits insulators: a U favours moments, and an order of charges or orbitals that would open a gap can be missed."]}, "run_times": {"this_property": ["HSE06 single point with band energies, 3 runs (24 atoms, 60 k-points, spin-polarised): from 2.2 min to 4.0 min (both of those: bands at 12 k-points) on 16 vCPUs (AMD EPYC), summing to 9.3 min.", "PBEsol+U single point, 2 runs (24 atoms, 12 k-points, spin-polarised): 12 to 15 s each on 4 vCPUs (AMD EPYC).", "PBEsol+U search for the lowest filling of the orbitals (24 atoms, 12 k-points, spin-polarised, light settings): 1.7 min on 4 vCPUs (AMD EPYC).", "Together these used 2.6 vCPU-hours."]}}